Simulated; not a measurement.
{"formula": "Cu6Ag", "space_group": "Immm", "property": "optical response and colour of a metal", "method": {"name": "r²SCAN", "program": "dft", "known_error": "In our tests on 21 metals, its reflectance near 633 nm missed the measured one by 4 percentage points in the median, but by 19 to 28 in copper, TiN and AuAl₂, and in an earlier test by 38 in VN."}, "notes": ["The spectrum is that of independent particles, without local fields or spin–orbit coupling. The free electrons' damping isn't calculated, but taken as 0.1 eV. The transitions between bands are smeared by 0.1 eV, and their lifetimes, which would smooth peaks and dips, are left out.", "A reflectance is a flat surface's at normal incidence, and the colour is that of its mirror reflection in daylight. They and ε are means over polarisations. The film is free-standing and has that mean ε, and the sunlight is AM1.5G. The sphere is far smaller than the wavelength, and a value for a range is a mean over photon energy.", "r²SCAN puts the filled d bands of Cu too high, so any transitions from them begin too low, in a true metal by some tenths of an eV.", "The lowest plasmon is taken as the first energy at which ε₁ rises through zero with an ε₂ under 2, or under 5 if that zero is sharp."], "values": {"unscreened_plasma_energy_of_free_electrons_eV": 8.63, "least_unscreened_plasma_energy_over_polarisations_eV": 8.41, "polarisation_of_plasmon_and_onset": "none, as they are those of the mean ε", "lowest_plasmon_eV": null, "interband_onset_eV": null, "reflectance_percent": {"450 nm": 58, "550 nm": 67, "633 nm": 72, "650 nm": 75}, "permittivity_at_633_nm": {"ε1": -11, "ε2": 7.8}, "interband_ε2": {"0.5 eV": 29, "0.75 eV": 6.4, "1 eV": 2.6, "1.25 eV": 1.4, "1.5 eV": 0.92, "2 eV": 7.1, "3 eV": 6.3, "5 eV": 6.1}, "plasmonic_quality_−ε1/ε2_at_633_nm": 1.4, "colour_CIELAB": {"L*": 86, "a*": 1, "b*": 8, "C*": 8}, "sunlight_absorbed_by_an_opaque_piece_percent": 19, "daylight_through_a_10_nm_film_percent": 41, "width_of_hyperbolic_range_eV": 0.0, "absorption_of_a_small_sphere_in_water_um2_per_um3": {"400 to 700 nm": 29, "700 to 1350 nm": 1.2}, "mean_interband_ε2_from_800_to_2500_nm": 5.3}, "structure": {"cell": {"a": 2.638, "b": 3.479, "c": 18.807}, "sites": [["Cu", "4i", 0, 0, 0.1485], ["Cu", "4i", 0, 0, 0.2835], ["Cu", "4i", 0, 0, 0.4172], ["Ag", "2a", 0, 0, 0]], "relaxed_in": "r²SCAN", "starting_structure": "a calculated one from the Open Quantum Materials Database"}, "ground_state": {"method": "r²SCAN", "program": "dft", "energy_above_hull_meV_per_atom": 57, "magnetic_order": "none"}, "notes_on_the_results": {"notes": ["The DFT code found the electrons' ground state again for the spectrum, with its own PAW datasets, at the structure that an earlier build had relaxed. The spectrum's ε₁ includes, at each photon energy, the part from the empty bands above those that are summed, and from the atoms' cores where their datasets allow that.", "The free electrons' plasma energy is 8.63 eV (8.5 along a, 8.9 along b and 8.4 along c). The mean ε₁ first rises through zero at 9.05 eV, but with an ε₂ of 2.2 that is too damped to count as a plasmon. With such a loss a zero counts only if its width is under a fifth of its energy, and this one's width is more than that energy. The mean ε has no plasmon up to 21 eV.", "Up to 8 eV, the mean ε₂ of the transitions between bands has local peaks of 7.4 at 2.2 eV and 6.4 at 4.8 eV. It is already over 1 at 0.3 eV, the lowest energy that is looked at, so no onset is given.", "At 633 nm, depending on the polarisation, it reflects 74% along a, 70% along b and 73% along c, a contrast of 4 points.", "Between 0.5 and 5 eV, a small sphere of it in water absorbs with its most prominent peak at 3.72 eV, where its cross-section for each volume is 69 μm² per μm³ and ε is −1.9 + 5.2i. The sphere's plasmon needs ε₁ near −3.5 and a small ε₂."]}, "run_times": {"this_property": ["r²SCAN single point with independent-particle optics (7 atoms, 784 k-points, 29 empty bands, k·p interpolation between the k-points): 86 s on 16 vCPUs (Intel Xeon)."]}}